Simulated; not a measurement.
{"formula": "Ba9PdPt3", "space_group": "P2_1/m", "property": "electric field gradients and quadrupole couplings", "method": {"name": "r²SCAN", "program": "our DFT code", "known_error": "These runs use's own PAW data, which differ from the ground state's."}, "notes": ["The gradients are for atoms at rest. Vzz is the tensor's principal value of largest size. A coupling is the size of eQVzz/h, for the isotope's tabulated quadrupole moment Q (Stone, IAEA, INDC(NDS)-0833, 2021). A site's number counts its element's sites in the structure's order.", "Spin–orbit coupling is left out, which can move the gradients at and beside Pt. In our tests it moved some heavy elements' by next to nothing, and Bi's in Bi₂Se₃ by over half."], "caution": "Some of these results are doubtful; see the notes after them.", "values": {"sites": {"Ba1": {"Vzz_1e21_V_per_m2": -7.66, "asymmetry": 0.02, "isotope": "137Ba", "quadrupole_coupling_size_MHz": 43.7, "highest_NQR_line_MHz": 21.9}, "Ba2": {"Vzz_1e21_V_per_m2": 6.69, "asymmetry": 0.24, "isotope": "137Ba", "quadrupole_coupling_size_MHz": 38.2, "highest_NQR_line_MHz": 19.3}, "Ba3": {"Vzz_1e21_V_per_m2": 7.52, "asymmetry": 0.47, "isotope": "137Ba", "quadrupole_coupling_size_MHz": 42.9, "highest_NQR_line_MHz": 22.2}, "Ba4": {"Vzz_1e21_V_per_m2": 9.51, "asymmetry": 0.92, "isotope": "137Ba", "quadrupole_coupling_size_MHz": 54.3, "highest_NQR_line_MHz": 30.7}, "Ba5": {"Vzz_1e21_V_per_m2": -6.39, "asymmetry": 0.88, "isotope": "137Ba", "quadrupole_coupling_size_MHz": 36.5, "highest_NQR_line_MHz": 20.5}, "Ba6": {"Vzz_1e21_V_per_m2": -9.44, "asymmetry": 0.54, "isotope": "137Ba", "quadrupole_coupling_size_MHz": 53.9, "highest_NQR_line_MHz": 28.2}, "Pd": {"Vzz_1e21_V_per_m2": -4.85, "asymmetry": 0.59, "isotope": "105Pd", "quadrupole_coupling_size_MHz": 77.4, "highest_NQR_line_MHz": 21.9}, "Pt1": {"Vzz_1e21_V_per_m2": -6.57, "asymmetry": 0.65, "Vzz_axis": "at 69° to its shortest bond (to Ba)"}, "Pt2": {"Vzz_1e21_V_per_m2": 5.83, "asymmetry": 0.83, "Vzz_axis": "at 16° to its shortest bond (to Ba)"}}}, "structure": {"cell": {"a": 7.827, "b": 11.667, "c": 12.858, "beta": 95.91}, "sites": [["Ba", "2e", 0.1345, 0.25, 0.9639], ["Ba", "2e", 0.2827, 0.25, 0.6305], ["Ba", "2e", 0.3879, 0.25, 0.3055], ["Ba", "4f", 0.1397, 0.5766, 0.7838], ["Ba", "4f", 0.2404, 0.5628, 0.4608], ["Ba", "4f", 0.3455, 0.5677, 0.123], ["Pd", "2e", 0.0383, 0.25, 0.4147], ["Pt", "2a", 0, 0, 0], ["Pt", "4f", 0.4503, 0.0028, 0.6686]], "relaxed_in": "r²SCAN", "starting_structure": "a calculated one from the Alexandria database"}, "ground_state": {"method": "r²SCAN", "program": "our DFT code", "energy_above_hull_meV_per_atom": 53, "magnetic_order": "none"}, "notes_on_the_results": {"notes": ["By Löwdin's projections in our DFT code, Pt1's d orbitals hold 9.17 electrons, and dxy + dx²−y² − (dxz + dyz)/2 − dz² is −0.01, with z along the axis of Vzz; Pt2's d orbitals hold 9.18 electrons, and dxy + dx²−y² − (dxz + dyz)/2 − dz² is +0.01, with z along the axis of Vzz. These counts move charge from anions to cations, so they compare only between sites with like neighbours, and to about 0.03 electron. A positive imbalance makes Vzz more positive, but uneven p orbitals, which aren't counted, often outweigh it.", "The gradient at Pd, Pt1 and Pt2 is what is left of large parts that cancel. In our repeats of gradients over 0.3 × 10²¹ V/m² that passed our other checks, our DFT code's and VASP's sizes differed by over a quarter at 3 of 36 sites of Pd.", "At Ba1, Ba2, Ba3, Ba4, Ba5, Ba6 and Pd, a coarser mesh of k-points may change the gradient by up to a quarter, or by 0.04 × 10²¹ V/m² where it is small.", "We haven't compared a gradient at Pt1 and Pt2 with measurement, so the known error doesn't cover it.", "Where the asymmetry is near 1, Vzz's sign and axis say little."]}, "run_times": {"this_property": ["Our DFT code, r²SCAN single point with electric field gradients (26 atoms, 90 k-points): 42 s on 16 vCPUs (Intel Xeon).", "Our DFT code, r²SCAN single point with electric field gradients on a coarser k-mesh as a check (26 atoms, 54 k-points): 1.8 min on 4 vCPUs (Intel Xeon).", "Our DFT code, r²SCAN single point (26 atoms, 90 k-points): 2.5 min on 16 vCPUs (Intel Xeon).", "Together these used 58 vCPU-minutes."]}}